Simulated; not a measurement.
{"formula": "Cs6NpO6", "space_group": "R-3", "property": "relaxed structure and formation energy", "method": {"name": "r²SCAN", "program": "dft", "known_error": "On compounds of Pa to Cm in our tests, with or without rVV10, it missed over 50 measured formation enthalpies by 0.07 to 0.08 eV per atom and 147 volumes by 2.2% on average."}, "notes": ["A learned potential took the relaxation's first steps, and DFT finished it. No distortion of lower symmetry was looked for, except any that an order of spins or orbitals brings, so the crystal may be unstable against one.", "The values with spin–orbit coupling rest on a further run, with no atom moved and the spins started along c. All the others leave it out. With Pa to Cm we haven't tested the coupling's effect on the formation energy against measurement, and it can differ much between functionals and between programs.", "The hull is built from a list of measured and predicted phases of these elements, in the same method. Most of those were relaxed by a learned potential and then loosely by DFT, which in a few left the potential's cell as it was.", "In our tests the cohesive energies of Th to Cm missed by up to 1 eV per atom.", "The formation energy is relative to bcc Cs, α-Np and O₂ molecules.", "Our list of phases has no other structure of this formula, so none was compared.", "A partly filled 5f shell has several states in r²SCAN, and a calculation can end in one that is up to 0.1 eV per atom above the lowest, with another gap and another ranking of the magnetic orders.", "The moments on neptunium are the spins alone, without the orbital moment, which opposes the spin and is usually as large or larger. The real moments on neptunium, and their order, may be quite different, or they may vanish.", "Neptunium has no stable isotope, so this crystal is radioactive.", "With spin–orbit coupling a gap in r²SCAN is usually too narrow, so it needn't be nearer the real one than the gap without.", "r²SCAN can choose the wrong magnetic order, or give one to a crystal that really has none."], "caution": "Some of these results are doubtful; see the notes after them.", "values": {"formation_energy_eV_per_atom": -2.071, "energy_above_hull_meV_per_atom": 0, "cohesive_energy_eV_per_atom": 4.03, "band_gap_eV": 1.79, "gap_is_direct": true, "least_direct_gap_eV": 1.79, "density_g_per_cm3": 5.78, "volume_Å3_per_atom": 24.97, "magnetic_order": "ferromagnetic", "kind_of_order_is_decided_in_this_method": false, "net_moment_μB_per_formula_unit": 1.0, "formation_energy_with_spin_orbit_eV_per_atom": -2.093, "band_gap_with_spin_orbit_eV": 1.68, "dimensions_of_bonding": 3, "is_polar": false, "nearest_neighbours_Å": {"Np–O": 2.1, "Cs–O": 2.84}, "neighbours": {"Cs": "5 O (4 at 2.84 to 2.97 and 1 at 3.60 Å)", "Np": "6 O at 2.10 Å [NpO₆ octahedron]", "O": "1 Np at 2.10 Å and 5 Cs (4 at 2.84 to 2.97 and 1 at 3.60 Å)"}, "shortest_distances_of_other_pairs_Å": {"Cs–Cs": 3.9, "Cs–Np": 3.98}, "lowest_mixture_of_other_formulas": [{"formula": "Cs4NpO5", "space_group": "I4/m", "share_of_atoms": 0.769, "formation_energy_eV_per_atom": -2.324, "structure_is_by_analogy": true}, {"formula": "Cs2O", "space_group": "R-3m", "share_of_atoms": 0.231, "formation_energy_eV_per_atom": -1.115, "structure_is_from": "the Materials Project"}], "energy_above_that_mixture_meV_per_atom": -26}, "structure": {"cell": {"a": 10.705, "c": 9.811}, "sites": [["Cs", "18f", 0.0484, 0.2457, 0.672], ["Np", "3a", 0, 0, 0], ["O", "18f", 0.0303, 0.1732, 0.1227]], "relaxed_in": "r²SCAN", "before_relaxation": {"source": "a guess, made by putting other elements into another crystal's structure, and relaxing or resizing it with learned potentials", "space_group": "R-3", "cell": {"a": 10.654, "c": 9.831}, "sites": [["Cs", "18f", 0.0466, 0.245, 0.6715], ["Np", "3a", 0, 0, 0], ["O", "18f", 0.0309, 0.1741, 0.1229]]}}, "notes_on_the_results": {"notes": ["The lowest orders that were compared lie within 1 meV per magnetic atom of each other, so in this method the crystal would order only below about 10 K, if at all, unless other pairs of spins couple more strongly.", "The relaxed crystal is itself among the listed phases, one built by analogy with a form of Li₆UO₆.", "The magnetic order is undecided, since the lowest states are too close to rank with confidence.", "The band gap is direct, at Γ. Both edges of the gap belong to the majority spin. r²SCAN puts the filled 5f levels of neptunium too high and the empty ones too low, so the real gap may be much wider than r²SCAN's, as it was by 1.5 to 2 eV in our tests of three dioxides."]}, "run_times": {"relaxation_and_ground_state": ["The learned potential PET-OMat, first guess at the structure, which DFT may not use (13 atoms): 8 s on 4 vCPUs (Intel Xeon).", "r²SCAN single point, 4 runs (13 atoms): from 15 s (54 k-points, light settings) to 38 s (54 k-points, spin-polarised) on 4 vCPUs (Intel Xeon), summing to 1.8 min.", "r²SCAN single point, 9 runs (spin-polarised): from 7 s (26 atoms, 3×3×3 k-mesh, light settings) to 1.8 min (26 atoms, 32 k-points, light settings) on 16 vCPUs (Intel Xeon), summing to 6.1 min.", "r²SCAN relaxation (13 atoms, 54 k-points, spin-polarised, 7 steps): 65 s on 16 vCPUs (Intel Xeon).", "r²SCAN single point with band energies, 2 runs (13 atoms, 144 k-points, spin-polarised): 9 s (bands at 3 k-points) and 26 s (bands at 32 k-points) on 16 vCPUs.", "r²SCAN single point with band energies (13 atoms, 3×3×3 k-mesh, bands at 11 k-points, spin-polarised): 29 s on 4 vCPUs (Intel Xeon).", "r²SCAN+SOC single point with band energies, 2 runs (13 atoms, 3×3×3 k-mesh): 59 s (bands at 11 k-points) and 2.8 min (with a search for the band edges over many further k-points) on 16 vCPUs (Intel Xeon).", "Together these used 3.2 vCPU-hours."]}}